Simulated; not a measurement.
{"formula": "SrSiO3", "space_group": "Pm-3m", "property": "point defect", "of": {"defect": "La on Sr's site"}, "method": {"name": "HSE06 supercell at one k-point, with the atoms held where r²SCAN left them after a search in PBEsol, and corrected for its size", "program": "VASP 6.6.1, with our DFT code for the band gap and the permittivities, and pydefect 0.10.1 for the correction"}, "notes": ["Charges from +1 to −1 were calculated, in a supercell of 80 atoms whose images lie 10.3 Å apart. There, at one mean-value k-point, away from Γ, VASP relaxed nine defect structures with PBEsol, and then, with r²SCAN, the best at each charge that the defect held. A relaxation stops, often at its first step in the second functional, once it is predicted to gain under 4 meV more in the first or 8 meV in the second, and that gain is counted. One that runs out of steps may have up to 50 meV left. The size correction (after Kumagai and Oba) uses a static permittivity of 21.", "Only the nearest neighbours are listed, so longer bonds may be left out.", "The remaining notes are on the crystal's structure and ground state.", "The gap in r²SCAN is typically 20 to 30% too narrow, by our tests."], "caution": "Some of these results are doubtful; see the notes after them.", "values": {"host_band_gap_eV": 4.71, "stable_charges": [1, 0], "transition_levels": [{"charges": "+1/0", "above_valence_band_eV": 4.7, "below_conduction_band_eV": 0.01, "kind": "shallow donor"}]}, "structure": {"cell": {"a": 3.658}, "sites": [["Sr", "1a", 0, 0, 0], ["Si", "1b", 0.5, 0.5, 0.5], ["O", "3c", 0, 0.5, 0.5]], "relaxed_in": "r²SCAN", "starting_structure": "a calculated one from the Materials Project"}, "ground_state": {"method": "r²SCAN", "program": "our DFT code", "energy_above_hull_meV_per_atom": 278, "magnetic_order": "none"}, "notes_on_the_results": {"notes": ["VASP then ran HSE06 on two of the defect's structures and on the perfect cell, with the atoms held. Those are the states that were stable in r²SCAN or might become so, with any other spin that lay lowest in PBEsol but that neither of the two could hold, and the hybrid hasn't tested any other charge. The valence-band top is the perfect cell's highest level, moved by r²SCAN's step from its k-point to the true top, and the gap of 4.7 eV is HSE06's by our DFT code.", "As the Fermi level rises through the gap, the defect's charge goes from +1 to 0. (+1/0) is shallow: no deeper state of its electron was found, and a hydrogen-like model with a calculated band mass of 0.34 free-electron masses binds it by roughly 0.011 eV. No negative state was found to be stable in the gap.", "Counting from the valence-band top, the study from r²SCAN's energies, in the same gap, has (+1/0) shallow, about 0.011 eV from the conduction-band bottom by a hydrogen-like model.", "At a charge of +1, it has 12 O at 2.56 to 2.58 Å, where Sr had 12 O at 2.59 Å.", "In HSE06 some of the charge is in a band at a charge of 0, so that state is left out.", "Where La has a partly filled d or f shell, its levels are less sure, since its structures and spins come from semilocal functionals, and a hybrid too can misplace such a shell. At a charge of −1 the extra electrons spread widely from each of the search's usual starting structures that settled in PBEsol, whose conduction band lies too low. So three distorted starting structures were relaxed again at a k-point where that band lies 0.96 eV higher. None gave a settled structure with those electrons localised in the gap. A DX centre isn't ruled out.", "These further numbers aren't settled. A state at a charge of 0 isn't counted, since some of the charge is in a band. If it is counted, then by HSE06's own states, at +1 and 0, (+1/0) lies 0.65 eV inside the conduction band. The energy of so spread an electron depends on the cell. At its one k-point, the perfect crystal's lowest empty level lies 0.92 eV above the conduction-band bottom, and the electron gains up to 0.17 eV by exchange with itself.", "A shallow level's depth isn't the hybrid's own, since the model takes its mass and permittivity from the study in r²SCAN. HSE06 often makes so wide a gap too narrow, by a few tenths of an eV or, in the widest, by over 2 eV, so levels may lie further from one edge or both than is given, and one just inside the true gap may be missed.", "The remaining notes are on the crystal's structure and ground state.", "The crystal lies 278 meV per atom above another structure of this formula, a measured one (COD 2006166) in space group C2/c."], "on_the_method": {"known_error": "Twenty donors' levels were 0.13 eV from measured ones on average, but the eight deeper than 0.1 eV were 0.3 off and the worst 1.2."}}, "run_times": {"this_property": ["Our DFT code, r²SCAN single point (5 atoms, 256 k-points): 5 s on 4 vCPUs (Intel Xeon Platinum 8259CL).", "Our DFT code, HSE06 single point with band energies (5 atoms, 5×5×5 k-mesh, bands at 1 k-point): 6 s on 16 vCPUs (AMD EPYC).", "Our DFT code, r²SCAN single point with band energies (5 atoms, 500 k-points, bands at 4 k-points): 5 s on 4 vCPUs (AMD EPYC).", "Our DFT code, r²SCAN DFPT Γ-point phonons, permittivity and Born charges with their ground state (5 atoms, 256 k-points, further k-points of its own for the field's response): 11 s on 4 vCPUs (AMD EPYC).", "pydefect, finite-size charge corrections, 11 runs: 2 s each on 4 vCPUs (Intel Xeon), summing to 22 s.", "Its runs, timed or not, include those on the perfect crystal, and the semilocal search for the defect's structures."]}}